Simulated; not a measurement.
{"formula": "La3AgGeS7", "space_group": "P6_3", "property": "lattice thermal conductivity", "of": {"temperature_K": 600}, "method": {"name": "the phonons' Boltzmann equation with three-phonon, four-phonon and isotope scattering, and wave-like tunnelling between branches, on forces from r²SCAN", "program": "The DFT code, phono3py 4.13 and FourPhonon 1.3, with our own scripts for the force constants", "known_error": "In our test of r²SCAN near 300 K on 7 crystals with such strongly damped phonons, it was typically a factor of 1.4 from the measured value, and mostly too low."}, "notes": ["The crystal is taken as perfectly ordered, and any mixing of its elements on one kind of site, as in a solid solution, would usually lower the conductivity, and greatly if their masses differ widely.", "The conductivity is a mean over directions, for the perfect lattice as it is at 0 K, whether or not that survives to this temperature.", "The force constants were fitted to the forces in 58 randomly displaced supercells, with Born charges found by perturbation theory with r²SCAN.", "The strongest bonds set the cubic forces' share, which says little of a loosely held atom.", "The carriers' medians are weighted by the heat that each mode carries, and that of the free path needn't be the product of the other two. These medians follow whichever modes still carry the heat, so more scattering can raise them.", "Branches are counted from the lowest at each wavevector.", "The phonons' mesh has 275 wavevectors, and a listed mode's share of the heat is that of all its equivalent wavevectors together. The modes nearest Γ also stand for the longer waves that the mesh misses, so their shares, and those of the lowest frequencies, depend on the mesh.", "Tunnelling between branches is in the conductivity, and is left out of the shares of the heat and of the medians.", "The grains' walls are taken to scatter every phonon. The values by axis within one grain have the bulk crystal's tunnelling.", "Wavevectors q are in the reciprocal axes of the conventional cell.", "The remaining notes are on the crystal's structure and ground state.", "r²SCAN puts Cu's and Ag's filled d levels too high, so such a compound's gap is typically 0.6 to 1.1 eV too narrow, and can close."], "caution": "Some of these results are doubtful; see the notes after them.", "values": {"conductivity_W_per_m_K": 1.1, "conductivity_by_axis_W_per_m_K": {"a": 0.88, "b": 0.88, "c": 1.6}, "isotopically_pure_conductivity_W_per_m_K": 1.1, "conductivity_in_100_nm_grains_W_per_m_K": 0.96, "conductivity_by_axis_within_one_100_nm_grain_W_per_m_K": {"a": 0.73, "b": 0.73, "c": 1.4}, "frequency_below_which_heat_is_carried_in_100_nm_grains_cm-1": {"50%": 44, "90%": 97}, "percent_of_heat_by_the_lowest_three_branches_in_100_nm_grains": 61, "lattice_thermal_diffusivity_mm2_per_s": 0.65, "isochoric_heat_capacity_MJ_per_m3_K": 1.73, "heat_carriers": {"median_free_path_nm": 12, "median_speed_km_per_s": 2.3, "median_lifetime_ps": 6.0, "percent_of_heat_capacity_that_carries_half_the_heat": 0.88}, "frequency_below_which_heat_is_carried_cm-1": {"50%": 43, "90%": 87}, "percent_of_heat_by_frequency_cm-1": {"0 to 20": 15, "20 to 40": 29, "40 to 60": 29, "60 to 80": 15, "80 to 100": 4, "100 to 120": 3, "over 120": 4}, "percent_of_heat_by_branch": {"1": 24, "2": 29, "3": 12, "4": 10, "5": 5, "6": 4, "7 to 72": 16}, "modes_that_carry_the_most_heat": [{"branch": 4, "at": "q = (1/5, 0, 1/11)", "equivalent_wavevectors": 12, "frequency_cm-1": 44, "speed_km_per_s": 3.8, "lifetime_ps": 7.7, "percent_of_heat": 6.2}, {"branch": 2, "at": "q = (1/5, 0, 1/11)", "equivalent_wavevectors": 12, "frequency_cm-1": 24, "speed_km_per_s": 2.5, "lifetime_ps": 17, "percent_of_heat": 5.8}, {"branch": 1, "at": "q = (1/5, 0, 0)", "equivalent_wavevectors": 6, "frequency_cm-1": 19, "speed_km_per_s": 2.4, "lifetime_ps": 25, "percent_of_heat": 5.0}, {"branch": 2, "at": "q = (1/5, 0, 0)", "equivalent_wavevectors": 6, "frequency_cm-1": 20, "speed_km_per_s": 2.5, "lifetime_ps": 21, "percent_of_heat": 4.7}, {"branch": 1, "at": "q = (1/5, 0, 1/11)", "equivalent_wavevectors": 12, "frequency_cm-1": 22, "speed_km_per_s": 2.4, "lifetime_ps": 14, "percent_of_heat": 4.4}, {"branch": 1, "at": "q = (0, 0, 1/11)", "equivalent_wavevectors": 2, "frequency_cm-1": 13, "speed_km_per_s": 2.7, "lifetime_ps": 48, "percent_of_heat": 2.8}, {"branch": 2, "at": "q = (0, 0, 1/11)", "equivalent_wavevectors": 2, "frequency_cm-1": 14, "speed_km_per_s": 2.5, "lifetime_ps": 53, "percent_of_heat": 2.8}, {"branch": 3, "at": "q = (1/5, 0, 0)", "equivalent_wavevectors": 6, "frequency_cm-1": 32, "speed_km_per_s": 2.8, "lifetime_ps": 9.6, "percent_of_heat": 2.6}], "heat_capacity_weighted_anharmonic_linewidth_percent_of_frequency": 4.2, "cubic_forces_at_classical_thermal_displacements_percent_of_harmonic": 25, "four_phonon_percent_of_heat_carrying_phonons_scattering": 13, "tunnelling_percent_of_conductivity": 21}, "structure": {"cell": {"a": 10.502, "c": 5.877}, "sites": [["Ag", "2a", 0, 0, 0], ["La", "6c", 0.1238, 0.359, 0.0424], ["Ge", "2b", "1/3", "2/3", 0.6284], ["S", "2b", "1/3", "2/3", 0.2566], ["S", "6c", 0.0908, 0.2646, 0.5275], ["S", "6c", 0.1114, 0.5892, 0.7787]], "relaxed_in": "r²SCAN", "starting_structure": "a calculated one from the Materials Project"}, "ground_state": {"method": "r²SCAN", "program": "dft", "energy_above_hull_meV_per_atom": 0, "magnetic_order": "none"}, "notes_on_the_results": {"notes": ["The conductivity would be 16% higher without four-phonon scattering, and unchanged in the relaxation-time approximation.", "Our own correction for the longest sound waves, which phono3py's mesh samples poorly, gives 11% of the conductivity.", "Tunnelling isn't calculated again for the mean values without four-phonon scattering, with one isotope of each element and in grains, but is held at 0.24 W/(m K).", "By the fitted force constants, the lowest optical mode at Γ is 34 cm⁻¹, moving the atoms mostly along c, with 84% of its kinetic energy on Ag and 11% on La; and the lowest mode of the waves that double the cell, at M, is 30 cm⁻¹, moving the atoms mostly along c, with 92% of its kinetic energy on Ag. Under 40 cm⁻¹ the fit can be off by tens of cm⁻¹, and can hide a weak instability.", "At 600 K its phonons are strongly damped. Heat then also shifts their frequencies, which is left out, and can change the value by a third or more.", "A separate calculation of its harmonic spectrum, by frozen waves, found no imaginary mode at its own wavevectors."]}, "run_times": {"this_property": ["Drawing of randomly displaced supercells: 2 s on 4 vCPUs (Intel Xeon).", "r²SCAN single point, 62 runs: from 13 s (72 atoms, 4 k-points) to 88 s (120 atoms, 9 k-points) on 16 vCPUs, summing to 35 min.", "r²SCAN DFPT permittivity and Born charges with their ground state (24 atoms, 45 k-points, further k-points of its own for the field's response): 66 s on 16 vCPUs (AMD EPYC).", "phono3py and FourPhonon, phonon Boltzmann transport with three-phonon scattering and randomly sampled four-phonon processes, after a fit of force constants to given forces (24 atoms, 275 three-phonon q-points): 4.1 min on 16 vCPUs (AMD EPYC).", "Together these used 11 vCPU-hours."]}}